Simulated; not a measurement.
{"series": "Permittivity and gap: anatase TiO₂ with 1 Pb for Ti in 16 formula units, made neutral, in the lowest arrangement found, stress-free", "what_changes": "what makes it neutral", "about": "These values are gathered from the members' own records, and the series may have further members that aren't given here. A pair of members is compared in the methods that have both. The methods disagree on it if two put it in opposite orders, each by more than any stated margin, and it's otherwise too close to tell if one is within that margin. Signs are counted likewise. A percentage is null where the mean size is within the margin. Agreement between methods doesn't show that they're right.", "quantities": [{"quantity": "1000 over the mean static permittivity", "methods_and_checks": ["DFT in VASP at 0 K, in small ordered cells, from structures that the learned potential PET-MAD proposed. Each functional has its own relaxations. A ferroelectric cell's permittivity is that of one frozen domain. So a dopant or strain that makes it more polar can lower it here, and yet raise it at room temperature, by bringing the Curie point nearer. No such permittivity has a check against measurements. Of the checks against measurements that bear on such cells, r²SCAN+rVV10 passed 1 and missed 3, as the members' records say. It missed the check of changes with doping and alloying. A doped cell is one arrangement in one shape of cell, either of which can decide the sign of a change."], "members": [{"member": "1 O vacancy", "note": "By formal charges, its ions' shifts give a polarisation in µC/cm² of 10.6 in r²SCAN+rVV10, 10.8 in PBEsol and 10.5 in the LDA. Its own record lists a doubt.", "r²SCAN+rVV10": 18.3, "LDA": 21.5}, {"member": "2 F for O", "r²SCAN+rVV10": 23.8, "LDA": 26.0}, {"member": "2 Ta for Ti", "note": "By formal charges, its ions' shifts give a polarisation in µC/cm² of 3.7 in r²SCAN+rVV10, 3.7 in PBEsol and 3.5 in the LDA. Its own record lists a doubt.", "r²SCAN+rVV10": 27.6, "LDA": 28.4}, {"member": "2 interstitial H", "note": "By formal charges, its ions' shifts give a polarisation in µC/cm² of 2.9 in r²SCAN+rVV10, 3 in PBEsol and 2.4 in the LDA.", "r²SCAN+rVV10": 25.9, "LDA": 28.3}], "agreement": {"margin": 0.4, "all methods": {"on_each_member's_sign": {"agree": 4, "disagree": 0}, "on_each_pair's_order": {"agree": 5, "disagree": 0, "too_close_to_tell": 1}}, "LDA against r²SCAN+rVV10": {"on_each_member's_sign": {"agree": 4, "disagree": 0}, "on_each_pair's_order": {"agree": 5, "disagree": 0, "too_close_to_tell": 1}, "mean_difference": 2.15, "mean_absolute_difference_as_percent_of_the_mean_size": 9.0, "mean_absolute_difference_in_changes_between_members_as_percent_of_their_mean_size": 24.7}}}, {"quantity": "the permittivity between fields of ±1 MV/cm along the most polarisable axis", "methods_and_checks": ["DFT in VASP at 0 K, in small ordered cells, from structures that the learned potential PET-MAD proposed. Each functional has its own relaxations. Of the checks against measurements that bear on such cells, r²SCAN+rVV10 passed none and missed 1, as the members' records say. A doped cell is one arrangement in one shape of cell, either of which can decide the sign of a change."], "members": [{"member": "1 O vacancy", "note": "Its own record lists a doubt.", "r²SCAN+rVV10": 68.8, "LDA": 61.7}, {"member": "2 F for O", "r²SCAN+rVV10": 49.3, "LDA": 44.5}, {"member": "2 Ta for Ti", "note": "Its own record lists a doubt.", "r²SCAN+rVV10": 46.4, "LDA": 45.3}, {"member": "2 interstitial H", "r²SCAN+rVV10": 43.5, "LDA": 39.4}], "agreement": {"margin": 1.9, "all methods": {"on_each_member's_sign": {"agree": 4, "disagree": 0}, "on_each_pair's_order": {"agree": 5, "disagree": 0, "too_close_to_tell": 1}}, "LDA against r²SCAN+rVV10": {"on_each_member's_sign": {"agree": 4, "disagree": 0}, "on_each_pair's_order": {"agree": 5, "disagree": 0, "too_close_to_tell": 1}, "mean_difference": -4.27, "mean_absolute_difference_as_percent_of_the_mean_size": 8.2, "mean_absolute_difference_in_changes_between_members_as_percent_of_their_mean_size": 23.7}}}, {"quantity": "the gap, in eV", "methods_and_checks": ["DFT in VASP at 0 K, in small ordered cells, from structures that the learned potential PET-MAD proposed. Each functional has its own relaxations, but for the hybrids and any G₀W₀, which are on the r²SCAN+rVV10 structures. Of the checks against measurements that bear on such cells, HSE06 passed 1 and missed none, as the members' records say. A doped cell is one arrangement in one shape of cell, either of which can decide the sign of a change."], "members": [{"member": "1 O vacancy", "note": "Its own record lists a doubt.", "r²SCAN+rVV10": 2.33, "LDA": 1.88, "HSE06": 3.24, "dielectric-dependent hybrid": 3.19}, {"member": "2 F for O", "r²SCAN+rVV10": 2.07, "LDA": 1.66, "HSE06": 2.94, "dielectric-dependent hybrid": 2.99}, {"member": "2 Ta for Ti", "note": "Its own record lists a doubt.", "r²SCAN+rVV10": 1.38, "LDA": 0.94, "HSE06": 2.22, "dielectric-dependent hybrid": 2.31}, {"member": "2 interstitial H", "r²SCAN+rVV10": 1.77, "LDA": 1.41, "HSE06": 2.67, "dielectric-dependent hybrid": 2.69}], "agreement": {"margin": 0.02, "all methods": {"on_each_member's_sign": {"agree": 4, "disagree": 0}, "on_each_pair's_order": {"agree": 6, "disagree": 0}}, "LDA against r²SCAN+rVV10": {"on_each_member's_sign": {"agree": 4, "disagree": 0}, "on_each_pair's_order": {"agree": 6, "disagree": 0}, "mean_difference": -0.415, "mean_absolute_difference_as_percent_of_the_mean_size": 22.0, "mean_absolute_difference_in_changes_between_members_as_percent_of_their_mean_size": 9.5}, "HSE06 against r²SCAN+rVV10": {"on_each_member's_sign": {"agree": 4, "disagree": 0}, "on_each_pair's_order": {"agree": 6, "disagree": 0}, "mean_difference": 0.88, "mean_absolute_difference_as_percent_of_the_mean_size": 46.6, "mean_absolute_difference_in_changes_between_members_as_percent_of_their_mean_size": 7.6}, "dielectric-dependent hybrid against r²SCAN+rVV10": {"on_each_member's_sign": {"agree": 4, "disagree": 0}, "on_each_pair's_order": {"agree": 6, "disagree": 0}, "mean_difference": 0.908, "mean_absolute_difference_as_percent_of_the_mean_size": 48.1, "mean_absolute_difference_in_changes_between_members_as_percent_of_their_mean_size": 6.7}}}]}